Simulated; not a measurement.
{"formula": "WS2", "space_group": "R3m", "property": "doping limits", "method": {"name": "r²SCAN+rVV10 supercells of the charged native defects, at one k-point, corrected for their size, and set against HSE06's band edges", "program": "VASP 6.6.1, with our DFT code for the band edges and the permittivity, and pydefect 0.10.1 for the correction", "known_error": "Where two crystals' limits differed by 0.75 eV or more, the one with the lower value had reached the higher measured carrier density in 26 of 26 p-type pairs, mostly against three oxides, and 36 of 47 n-type ones, and in wide gaps the limits can be too hopeful by 0.7 eV or more."}, "notes": ["The limits are from vacancies of W and S; interstitial W and S; the antisites S on W and W on S. Net charges are in brackets, with any spin. With its electrons paired, each is taken at its usual charges, or, if it has none, at growing charges of both signs, up to one that is too great for it, and beyond 4 only as far as its ions' full charges lead. Unpaired electrons are tried where one of those states has a level for them. A listed state needn't be the defect's stable one anywhere in the gap, and at a high charge may include carriers that the host traps beside it. The supercell has 48 atoms, and its images lie 9.6 Å apart. There, at one mean-value k-point, away from Γ, VASP relaxed 71 defect structures with PBEsol, and then, with r²SCAN+rVV10, each defect's best at each charge that it held. A relaxation stops, often at its first step in the second functional, once it is predicted to gain under 4 meV more in the first or 8 meV in the second, and that gain is counted. One that runs out of steps may have up to 50 meV left. The size correction (after Kumagai and Oba) uses a static permittivity of 5.5 to 13.4 by axis.", "A limit is the Fermi level at which the first of these native defects costs nothing, and says nothing of whether a dopant dissolves or is shallow.", "The remaining notes are on the crystal's structure and ground state.", "The gap in r²SCAN+rVV10 is typically 20 to 30% too narrow, by our tests.", "With spin–orbit coupling a gap in r²SCAN+rVV10 is usually too narrow, so it needn't be nearer the real one than the gap without."], "values": {"host_band_gap_eV": 1.61, "p_type_limit_above_valence_band_eV": -1.95, "n_type_limit_below_conduction_band_eV": -0.9, "growth_for_these_limits": "the best for each doping"}, "structure": {"cell": {"a": 3.172, "c": 18.714}, "sites": [["W", "3a", 0, 0, 0], ["S", "3a", 0, 0, 0.2499], ["S", "3a", 0, 0, 0.4168]], "relaxed_in": "r²SCAN+rVV10", "starting_structure": "a measured one from the Crystallography Open Database"}, "ground_state": {"method": "r²SCAN+rVV10", "program": "our DFT code", "energy_above_hull_meV_per_atom": 0, "magnetic_order": "none"}, "notes_on_the_results": {"notes": ["Aligned by the mean electrostatic potential, HSE06's valence-band top lies 0.23 eV below r²SCAN+rVV10's, and its conduction-band bottom 0.20 eV above r²SCAN+rVV10's, whose gap is 1.18 eV with the supercell's settings. These values leave out spin–orbit coupling, which narrows the ground state's gap by 0.13 eV. The chemical potentials are bounded by the crystal's competing phases, calculated in our DFT code with r²SCAN+rVV10 at 0 K. Any lower form of its own formula is ignored.", "p-type limit: −1.95 eV, counted from the valence-band top into the gap, and so inside the band. Only with the Fermi level there would interstitial W (4+, spin 1) cost nothing. This is in the growth that favours p-type doping most, with chemical potentials, counted from the elements at 0 K, of −2.75 eV for W and 0.00 eV for S, in equilibrium with elemental S.", "In that growth, with the Fermi level at the valence-band top, the formation energies, in the order in which the donors would pin it, are 7.79 eV for interstitial W (4+, spin 1), 6.74 eV for interstitial W (3+, spin 3/2), 4.71 eV for S on W (2+), 6.35 eV for interstitial W (2+), 3.53 eV for S on W (+, spin 1/2), 9.01 eV for W on S (2+), 6.69 eV for interstitial W (+, spin 1/2) and 8.74 eV for W on S (+, spin 1/2). Where a defect costs more at a greater charge, by these energies it never takes that charge with the Fermi level in the gap. Interstitial W (4+, spin 1) has 6 S at 2.37 to 2.47 Å.", "n-type limit: −0.90 eV, counted from the conduction-band bottom into the gap, and so inside the band. Only with the Fermi level there would the S vacancy (2−) and the W vacancy (5−, spin 1/2) cost nothing. This is in the growth that favours n-type doping most, with chemical potentials, counted from the elements at 0 K, of −0.93 eV for W and −0.91 eV for S.", "In that growth, with the Fermi level at the conduction-band bottom, the formation energies, in the order in which the acceptors would pin it, are 1.79 eV for the S vacancy (2−), 4.48 eV for the W vacancy (5−, spin 1/2), 3.61 eV for the W vacancy (4−), 3.44 eV for the W vacancy (3−, spin 1/2), 6.46 eV for S on W (4−), 5.32 eV for S on W (3−, spin 1/2), 1.79 eV for the S vacancy (−, spin 1/2), 8.09 eV for W on S (4−), 4.84 eV for S on W (2−), 7.36 eV for W on S (3−, spin 1/2), 4.98 eV for interstitial S (2−), 6.78 eV for W on S (2−), 4.59 eV for interstitial S (−, spin 1/2), 5.14 eV for S on W (−, spin 1/2) and 5.66 eV for W on S (−, spin 3/2). Where a defect costs more at a greater charge, by these energies it never takes that charge with the Fermi level in the gap. Around the S vacancy (2−), its 3 nearest W (at first 2.41 Å away) move by under 0.05 Å on average.", "The S vacancy (2+), the S vacancy (+), interstitial W (5+), S on W (4+), S on W (3+), W on S (4+) and W on S (3+) are left out, since each doesn't hold that charge here, and takes electrons from the valence band or from distant atoms. S on W (6−) and S on W (5−) are left out, since each doesn't hold that charge here, and gives electrons to the conduction band or to distant atoms. Whether a defect holds a charge was tested only in PBEsol or r²SCAN, so a state that is left out might be held with the Fermi level between r²SCAN's band edge and HSE06's. Both limits lie beyond r²SCAN's own band edges, so such a state could pin the Fermi level sooner. A hole or an electron in a wide orbital that is made of a band's own states is taken to move with that band's edge from r²SCAN to HSE06. The formation energies above include that change, which is 0.47 eV for S on W (2+), 0.39 eV for interstitial S (2−), 0.20 eV for interstitial S (−, spin 1/2), 0.39 eV for S on W (4−), 0.39 eV for W on S (2−), 0.39 eV for W on S (4−) and 0.59 eV for W on S (3−, spin 1/2). Far inside a band, a charge state that wasn't calculated can form first. So may one that the defect doesn't hold at the band's edge. Such a limit can therefore be too hopeful, by up to about 1 eV."]}, "run_times": {"this_property": ["Our DFT code, r²SCAN single point, 2 runs (3 atoms): 2 s (196 k-points) and 3 s (722 k-points) on 4 vCPUs (AMD EPYC).", "Our DFT code, r²SCAN single point with band energies, 3 runs (3 atoms): from 3 s (196 k-points, bands at 37 k-points) to 4 s (196 k-points, bands at 151 k-points) on 4 vCPUs (AMD EPYC), summing to 10 s.", "Our DFT code, HSE06 single point with band energies (3 atoms, 432 k-points, bands at 2 k-points): 15 s on 16 vCPUs (AMD EPYC).", "Our DFT code, r²SCAN DFPT Γ-point phonons, permittivity and Born charges with their ground state (3 atoms, 338 k-points, further k-points of its own for the field's response): 11 s on 4 vCPUs (AMD EPYC).", "pydefect, finite-size charge corrections, 103 runs: 1 to 3 s each on 4 vCPUs (AMD EPYC), summing to 3.5 min.", "Its runs, timed or not, include those on the perfect crystal, and any on an element, but not those behind its hull of competing phases."]}}